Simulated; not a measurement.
{"formula": "RbClO3", "space_group": "R3m", "property": "the electronic and static permittivities, Born charges and optical vibrations at Γ", "method": {"name": "the dielectric response, starting from the crystal as relaxed in HSEsol", "program": "our DFT code", "run_in": "HSEsol", "as_run": ["Our DFT code calculated the response to a field and the vibrations at Γ by perturbation theory in HSEsol, for the relaxed crystal."], "by_quantity": ["birefringence: HSEsol, of the electrons alone, at long wavelengths; in size", "refractive index: HSEsol, of the electrons alone, at long wavelengths"], "in_general": "Perturbation theory gives the electronic permittivity and, except in most magnets, the Born charges. Where it can't take the ground state's functional, another stands in. Harmonic vibrations give the ions' part. Against measurements, r²SCAN's electronic permittivity was typically 5% off (HSE06's 2%), at worst 31% high or 66% low, and the top frequency 3%. Across 120 crystals, r²SCAN's static permittivity was typically 4% off below 20, and 21% above. Our DFT code gives the electrons' response and force constants. A repeat uses VASP. Our own scripts take slopes where runs give only forces or Berry phases, impose symmetry and sum rules, find the modes, and apply Gonze and Lee's formulas."}, "notes": ["Our DFT code calculated the response to a field and the vibrations at Γ by perturbation theory in HSEsol, for the relaxed crystal."], "structure": {"cell": {"a": 6.017, "c": 8.191}, "sites": [["Rb", "3a", 0, 0, 0], ["Cl", "3a", 0, 0, 0.4733], ["O", "9b", 0.1309, 0.8691, 0.4046]], "relaxed_in": "HSEsol", "starting_structure": "a measured one from the Crystallography Open Database"}, "values": {"electronic_permittivity": 2.35, "static_permittivity": 5.8, "refractive_index": 1.532, "birefringence": 0.106, "lowest_optical_vibration_at_Γ_in_cm⁻¹": 75, "highest_vibration_at_Γ_without_the_longitudinal_shift_in_cm⁻¹": 1014, "highest_vibration_at_Γ_with_the_longitudinal_shift_in_cm⁻¹": 1089}, "notes_on_the_results": {"notes": ["Electronic permittivity ε∞, with the ions held: 2.45 in the plane of a and b and 2.13 along c, with a mean of 2.35. Well below the gap and above the vibrations, the mean gives a refractive index of 1.532, and the birefringence is 0.106, with the lower index for a field along c.", "Born charges in e, as means over directions: Rb +1.26, Cl +2.34 (principal values +1.12, +2.96 and +2.96), O −1.20 (principal values −2.11, −0.84 and −0.66). For a shift and a field along c they are +1.17, +1.12 and −0.76.", "Static permittivity, with the ions free and the cell held: 5.84 in the plane of a and b and 5.64 along c, with a mean of 5.78. Of the 3.43 that the ions add to the mean, 1.86 comes from the vibration at 96 cm⁻¹ (kinetic energy 49% Rb, 30% O and 20% Cl) and 1.13 from that at 75 cm⁻¹ (49% Rb, 29% O and 21% Cl). The polar vibrations' mean frequency, weighted by what each adds and taken over inverse squares, is 92 cm⁻¹.", "Optical vibrations at Γ, without the longitudinal shift, in cm⁻¹: 75*, 96* (×2), 117, 143* (×2), 499* (×2), 637*, 1000*, 1014* (×2). Those marked * are infrared-active. The lowest one's kinetic energy is 49% Rb, 29% O and 21% Cl, and the highest one's 62% O and 38% Cl. With the field that a long polar wave brings, the highest frequency in any direction is 1089 cm⁻¹."]}, "run_times": {"this_calculation": ["Our DFT code, HSEsol DFPT Γ-point phonons with their ground state (5 atoms, 108 k-points): 2.4 min on 16 vCPUs (AMD EPYC).", "Our DFT code, HSEsol single point (5 atoms, 32 k-points): 7 s on 16 vCPUs (Intel Xeon).", "Our DFT code, HSEsol DFPT permittivity and Born charges with their ground state (5 atoms, 32 k-points, 32-point k-mesh for the field's response in a reduced basis, 3×3×3 k-mesh for the exact exchange in that response): 5.6 min on 16 vCPUs (Intel Xeon).", "Together these used 2.2 vCPU-hours."]}}